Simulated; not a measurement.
{"formula": "AgCuF3", "space_group": "P4/mbm", "property": "band gap", "method": {"name": "HSE06, without phonons or spin–orbit coupling", "program": "dft", "known_error": "In our tests on 44 magnetic insulators of 3d metals, HSE06 missed the measured gap, mostly an edge of absorption, by 0.7 eV on average, and was usually too wide."}, "notes": ["The least direct gap is taken within one spin.", "HSE06's band edges were sought on its k-mesh, at points where the ground state's bands lie at or near their edges, and where its own levels pointed to a narrower gap. So a place that symmetry doesn't fix is usually taken from those bands, and is only rough.", "Excitations within a partly filled d shell can absorb light far below this gap.", "Coordinates of k are in the reciprocal axes of the conventional cell.", "The remaining notes are on the crystal's structure and ground state.", "Without a U, r²SCAN can turn an insulating oxide or halide with moments into a metal.", "r²SCAN can give a metal moments that are too large, or that the real one lacks, and can choose the wrong order."], "caution": "The crystal's structure or ground state is in some doubt; see the notes after the results.", "values": {"band_gap_eV": 2.77, "gap_type": "indirect", "valence_top_at": "near k = (0.39, 0.03, 0.5)", "conduction_bottom_at": "Γ", "least_direct_gap_eV": 3.1, "least_direct_gap_at": "Γ", "sizes_of_the_largest_moments_within_atomic_spheres_μB": {"Cu": 0.86}}, "structure": {"cell": {"a": 5.5, "c": 4.004}, "sites": [["Ag", "2c", 0, 0.5, 0.5], ["Cu", "2a", 0, 0, 0], ["F", "2b", 0, 0, 0.5], ["F", "4g", 0.192, 0.692, 0]], "relaxed_in": "r²SCAN", "starting_structure": "a calculated one from the Alexandria database"}, "ground_state": {"method": "r²SCAN", "program": "dft", "energy_above_hull_meV_per_atom": 26, "band_gap_eV": 0.0, "magnetic_order": "ferromagnetic"}, "notes_on_the_results": {"notes": ["Both edges belong to the minority spin.", "HSE06 was started in more than one way, since it can stay in whichever state of an open shell it begins with.", "The run that is given began from a filling of the orbitals that a search in PBEsol+U had found, with a U on the d or f orbitals in its semilocal first stage alone.", "It ends 15 meV per atom below the state that HSE06 reaches from r²SCAN's moments alone, on the same structure.", "Its orbitals have less symmetry than the structure, which wasn't relaxed in that state.", "A distortion would probably widen the gap, and an edge may lie at only some of the k-points that the structure makes equivalent.", "The structure was relaxed as a metal's, since r²SCAN leaves it no gap.", "The remaining notes are on the crystal's structure and ground state.", "The crystal lies 26 meV per atom above another structure of this formula, one from the Materials Project in space group P-1.", "The Cu ions lie on a symmetry axis and, by a rough count from the net moment, may have their d level partly filled, and no run started from a Jahn–Teller distortion that alternates from ion to ion. So r²SCAN could have missed a gap that needs such a distortion, or an order of the orbitals or charges."]}, "run_times": {"this_property": ["HSE06 single point with band energies (10 atoms, 175 k-points, bands at 8 k-points, spin-polarised): 76 s on 16 vCPUs (AMD EPYC).", "PBEsol+U single point (10 atoms, 36 k-points, spin-polarised): 10 s on 4 vCPUs (Intel Xeon).", "PBEsol+U single point (10 atoms, 36 k-points, spin-polarised): 5 s on 16 vCPUs (Intel Xeon).", "PBEsol+U search for the lowest filling of the orbitals (10 atoms, 36 k-points, spin-polarised, light settings): 3.0 min on 4 vCPUs (Intel Xeon).", "HSE06 single point with band energies, 2 runs (10 atoms, 175 k-points, spin-polarised): 4.8 min (bands at 6 k-points) and 8.3 min (bands at 8 k-points) on 16 vCPUs (Intel Xeon).", "Together these used 4.1 vCPU-hours."]}}